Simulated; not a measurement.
{"property": "capture of carriers at a defect's level", "host": "zinc-blende GaP", "formula": "GaP", "space_group": "F-43m", "defect": "Nb on a site of Ga", "symbol": "Nb_Ga", "level": "(0/-1)", "series": ["Capture at the levels of Nb_Ga in zinc-blende GaP", "Capture at the (0/-1) level of Nb_Ga in zinc-blende GaP, alone and with a neighbouring defect", "Capture at the (0/-1) level of defects on a site of Ga in zinc-blende GaP", "Capture at the (0/-1) level of Nb on a cation's site, in several hosts"], "method": "Every value is calculated by DFT, and not measured, in our plane-wave PAW DFT code. Each is under its method's name: the screened hybrid HSE06; DD-r²SCAN, which is r²SCAN with a share of 1/ε∞ = 0.107 of unscreened exact exchange; the middle-range hybrid HISS; or plain r²SCAN, whose gap is too narrow. The cell has 216 sites, on r²SCAN's lattice, with one mean-value k-point and smooth cutoffs centred on 300 eV (HSE06 and HISS) and 360 eV (DD-r²SCAN and r²SCAN). Each charge's start came from a search of many sites, shapes and spins in r²SCAN and HSE06. HSE06 relaxed those starts. To find two states that a downhill path joins, one charge's structure is then given the other charge and relaxed. Each method relaxed both states at those spins, and followed each along the line through the minima, with closed shells kept unpolarised. Lower electronic states were searched for at both minima's structures, and not at the other points. The points take a looser SCF tolerance than the default, which moved a test's energy by under 0.2 meV. Where the carrier leaves its orbital on the defect, the difference of the two curves is extended as a straight line. Levels have Kumagai and Oba's correction (Phys. Rev. B 89, 195205), and count from that method's own band edges. The ions beyond the cell are added, as a second vibration that a point charge displaces, to the relaxation energies, Huang–Rhys factors, light, barriers and cross-sections. Cross-sections follow Alkauskas, Yan and Van de Walle (Phys. Rev. B 90, 075202), on each method's anharmonic curves. All take HSE06's electron–phonon coupling with the bands within 26 meV of the edge, uncorrected for the cell's charge, and a point charge's Sommerfeld factor at HSE06's harmonic mean mass. That analysis is by our own code. There is no spin–orbit coupling, dispersion term, vibrational entropy or narrowing of the gap by vibrations.", "lab_check": {"result": "This kind missed most of the marks that were set before it was compared with measurements. Only its levels passed. The figures are HSE06's, mostly for Si, Ge and GaN, and no gate oxide or silicon nitride was checked.", "levels": "Passed in HSE06 and DD-r²SCAN, and missed in the other two. 55 of 57 were found, and missed by 0.13 eV on average (10% of the gap), and by up to 0.67. DD-r²SCAN's missed by 0.13, HISS's by 0.18 and r²SCAN's by 0.28. Differences within a host missed by 0.14 eV, which is 90% of their mean size, though those over 0.2 eV had the right sign in 93% of pairs. The only three in oxides (Ga₂O₃ and ZnO) were all about 0.4 eV too shallow (34 to 71% of their depth). HSE06's gaps of GaN and AlN are 8% too narrow, and the other hybrids' 5 to 16% too wide. Oxides' gaps may be further off.", "relaxation_energies": "Missed. 20 were too large by 0.17 eV on average (53% of the measured mean), as an offset and not a factor, and the other hybrids' were larger still. In GaN about 0.07 eV of that comes from how the measured ones are defined. Changes within a host were good to 28%, and those over 0.1 eV had the right sign in 96% of pairs. Ten phonon energies were 37% too low, largely as they leave out the ions beyond the cell.", "light": "Missed. All 16 energies were too low, by 0.45 eV on average (17%; DD-r²SCAN's missed by 12% and HISS's by 11%) and by up to 1.3 in ZnO, though changes over 0.2 eV within a host all had the right sign. Ten widths in GaN were within 11% on average, but their order was unreliable.", "cross_sections": "Missed badly. 30 of 44 got a value. The 16 that release under three times their relaxation energy were off by a median factor of 10, and by up to 10⁵. The other 14 were off by a median factor of about 6,000, and by up to 10¹⁰ or more, nearly all too low, as were all 7 at attractive centres.", "barriers": "Missed. The cross-sections' own had a value for only 11, which missed by 0.02 eV on average, or as much as their size. Of the 16 classical barriers on the curves, 8 were under 0.1 eV, and the rest were 0.12 to 2.3 eV. So a high barrier or a small cross-section here doesn't show that the real capture is slow."}, "known_error": "A random sample, of 69 levels of 25 defects, was repeated in HSE06 in a cell about twice as large, at one k-point. In gaps over 2 eV the levels moved by 0.3% of the gap on average, the relaxation energies by 1.5% of their mean and the barriers by 5% of theirs. In narrower gaps those were 1.3%, 7% and 27%, the last mostly in a few cases. Cross-sections typically moved under twofold, but at worst by over 10⁵ (in Ge). By the later, fuller set of those repeats, about one in nine distances between the minima, and one in seven Huang–Rhys factors, moved by 10% or more. Searching 26 crossings in all coordinates changed their barriers by about 20% of their mean, and lowered 5 by over 0.1 eV. In a small cell, VASP's HSE06 repeated 172 sums of the two relaxation energies to 0.3% of their mean in the wider gaps, and to 0.5% in the narrower. In one more it ended in another electronic state, and was 55% higher. A barrier that rests on an extended curve is rough. Searching 47 defects again, with three times the random moves, found a state that was over 0.1 eV lower at 5 of their 154 stable charges (3%), all in oxides.", "definitions": "Q is the mass-weighted distance along the straight line from the higher charge's minimum (x = 0) to the lower's (x = 1). A charge's relaxation energy is its energy at the other's structure above its own minimum. Its phonon energy is from the cell's curvature along Q about that minimum, and its Huang–Rhys factor counts the phonons in its relaxation. A barrier on the curves is the least classical energy at which the two states meet, with the carrier at its band's edge. Tunnelling or a crossing off the line can make a real activation energy far lower, and a repulsive centre's field adds to it. Marcus's is (released − λ)²/4λ, for the mean relaxation energy λ, where the two are within twofold. A capture is inverted if it releases more than the final charge's relaxation energy. Light's energies are vertical ones, between the level and that band's edge. They're given where they lie in the gap and both charges keep the carrier on the defect, and don't show that it glows. A width is at half height, for a Gaussian. It takes one vibration along the line for all those in the cell, and so is narrower than they would give wherever soft and stiff ones both take part. A cross-section is for direct capture by many phonons alone, into one final structure, and is the coefficient over √(3kT/m), with the density-of-states mass. It leaves out capture through excited or hydrogen-like states, other vibrations, Auger capture and light, so a real one can be far larger. The carrier is taken to be in its band, though many oxides trap holes by themselves. A host's atom between the sites, with an empty site beside it, has sometimes just swung aside by about 1 Å, with its bonds whole. A small v is a vacancy.", "notes_with_values_in_HSE06_unless_they_name_another_method": ["Some of these results are doubtful; see the notes after them."], "band_gap_eV": {"HSE06": 2.26, "DD-r²SCAN": 2.35, "HISS": 2.54, "r²SCAN": 1.85}, "level_above_valence_band_eV": {"HSE06": 2.15, "DD-r²SCAN": 2.2, "HISS": 2.49, "r²SCAN": 1.81}, "distance_between_the_minima_u½Å": {"HSE06": 0.97, "DD-r²SCAN": 0.96, "HISS": 0.94, "r²SCAN": 0.93}, "longest_move_of_an_atom_Å": {"HSE06": 0.04, "DD-r²SCAN": 0.05, "HISS": 0.03, "r²SCAN": 0.05}, "part_of_each_relaxation_energy_from_ions_beyond_the_cell_eV": 0.02, "states": [{"charge": 0, "net_spin_μB": 2, "structure_in_HSE06": "One Nb lies on a 4-fold site of Ga, with 4 P at 2.44 Å.", "relaxation_energy_eV": {"HSE06": 0.08, "DD-r²SCAN": 0.08, "HISS": 0.09, "r²SCAN": 0.08}, "phonon_energy_meV": {"HSE06": 23, "DD-r²SCAN": 23, "HISS": 24, "r²SCAN": 23}, "Huang_Rhys_factor": {"HSE06": 3.1, "DD-r²SCAN": 3.1, "HISS": 3.1, "r²SCAN": 2.8}}, {"charge": -1, "net_spin_μB": 1, "structure_in_HSE06": "One Nb lies on a 4-fold site of Ga, with 4 P at 2.42 Å.", "relaxation_energy_eV": {"HSE06": 0.08, "DD-r²SCAN": 0.08, "HISS": 0.08, "r²SCAN": 0.07}, "phonon_energy_meV": {"HSE06": 23, "DD-r²SCAN": 23, "HISS": 24, "r²SCAN": 22}, "Huang_Rhys_factor": {"HSE06": 3.0, "DD-r²SCAN": 3.0, "HISS": 3.0, "r²SCAN": 2.7}}], "electron_capture": {"reaction": "Nb_Ga(0) + e⁻ → Nb_Ga(-1)", "centre": "neutral", "energy_released_eV": {"HSE06": 0.11, "DD-r²SCAN": 0.15, "HISS": 0.05, "r²SCAN": 0.04}, "barrier_rests_on_an_extended_curve_in": "HSE06 and DD-r²SCAN", "barrier_on_the_curves_eV": {"HSE06": 0.0, "DD-r²SCAN": 0.01, "HISS": 0.0, "r²SCAN": 0.01}, "Marcus's_barrier_eV": {"HSE06": 0.0, "DD-r²SCAN": 0.01, "HISS": 0.0, "r²SCAN": 0.01}, "emitted_light_eV": {"DD-r²SCAN": 0.07}, "absorbed_light_that_frees_the_carrier_eV": {"HSE06": 0.19, "DD-r²SCAN": 0.23, "HISS": 0.13, "r²SCAN": 0.11}, "direct_multiphonon_cross_section_at_300_K_cm²": {"HSE06": 2.4e-15, "DD-r²SCAN": 2.1e-15, "HISS": 1.2e-15, "r²SCAN": 1.1e-15}, "its_range_among_the_hybrids_in_decades": 0.3, "in_HSE06": {"coupling_eV_per_u½Å": 0.012, "coupling_taken_at": "Nb_Ga(-1)", "Sommerfeld_factor_at_300_K": 1.0, "coefficient_at_300_K_cm³_per_s": 4.5e-08, "cross_section_cm²": {"150 K": 3.5e-15, "450 K": 1.8e-15}, "its_activation_energy_near_300_K_eV": -0.02}}, "hole_capture": {"reaction": "Nb_Ga(-1) + h⁺ → Nb_Ga(0)", "centre": "attractive", "energy_released_eV": {"HSE06": 2.15, "DD-r²SCAN": 2.2, "HISS": 2.49, "r²SCAN": 1.81}, "barrier_on_the_curves_eV": {"HSE06": "over 2.5", "DD-r²SCAN": "over 2.5", "HISS": "over 2.5", "r²SCAN": "over 2.5"}, "Marcus's_barrier_eV": {"HSE06": "over 2.5", "DD-r²SCAN": "over 2.5", "HISS": "over 2.5", "r²SCAN": "over 2.5"}, "emitted_light_eV": {"HSE06": 2.06, "DD-r²SCAN": 2.12, "HISS": 2.41, "r²SCAN": 1.74}, "its_width_at_0_K_eV": {"HSE06": 0.12, "DD-r²SCAN": 0.12, "HISS": 0.12, "r²SCAN": 0.11}, "absorbed_light_that_frees_the_carrier_eV": {"HSE06": 2.23, "DD-r²SCAN": 2.29}, "doubts_on_the_cross_section": "In HSE06 the capture releases over three times its relaxation energy, where one vibration gives far too little, and other routes usually take over. An attractive centre often captures much faster through its hydrogen-like states.", "direct_multiphonon_cross_section_at_300_K_cm²": {"HSE06": "under 1e-24", "DD-r²SCAN": "under 1e-24", "HISS": "under 1e-24", "r²SCAN": "under 1e-24"}, "in_HSE06": {"coupling_eV_per_u½Å": 0.002, "coupling_taken_at": "Nb_Ga(-1)", "Sommerfeld_factor_at_300_K": 6.8}}, "agreement_between_methods": {"the_level_lies": {"in the gap's upper half": "HSE06, DD-r²SCAN, HISS and r²SCAN"}, "the_lower_barrier_on_the_curves_is": {"the electron's": "HSE06, DD-r²SCAN, HISS and r²SCAN"}, "the_electron's_capture_is": {"inverted": "HSE06 and DD-r²SCAN", "not inverted": "HISS and r²SCAN"}, "the_hole's_capture_is": {"inverted": "HSE06, DD-r²SCAN, HISS and r²SCAN"}, "range_of_λ_among_the_hybrids_as_percent_of_its_mean": 4}, "atoms_in_HSE06": {"orbital_that_takes_the_carrier": "By Löwdin's projections at x = 0.5 and one k-point, which can make like atoms differ, it has 65% on Nb1 (mostly d), and 4% on the half of the atoms that is furthest from the defect.", "bonds_and_near_distances_that_change_most_Å_from_0_to_-1": ["P3–Nb1 2.442 → 2.416", "P2–Nb1 2.442 → 2.416", "P1–Nb1 2.442 → 2.416", "P4–Nb1 2.445 → 2.421", "Ga1–P1 2.361 → 2.345", "Ga3–P2 2.361 → 2.345"], "columns": "atom | place at x = 0, in Å from the defect's middle | move to x = 1, in Å | moments at x = 0 and 1, in μB | Bader charges likewise", "nearest_atoms": ["Nb1 | 0.00 0.00 0.00 | -0.01 0.01 0.00 | 1.45 0.73 | 1.35 1.20", "P1 | -1.41 -1.41 1.41 | 0.02 0.01 -0.02 | 0.05 0.03 | -1.05 -1.04", "P2 | 1.41 1.42 1.41 | -0.01 -0.02 -0.02 | 0.05 0.03 | -1.05 -1.04", "P3 | 1.41 -1.41 -1.42 | -0.02 0.02 0.03 | 0.05 0.02 | -1.05 -1.03", "P4 | -1.41 1.41 -1.41 | 0.00 0.00 0.01 | 0.05 0.03 | -1.05 -1.05", "Ga1 | -2.75 -2.75 -0.01 | 0.02 0.01 0.00 | 0.02 0.02 | 0.96 0.95", "Ga2 | 0.00 -2.75 -2.75 | 0.03 0.01 0.01 | 0.02 0.00 | 0.96 0.94", "Ga3 | 2.75 2.75 -0.01 | -0.01 -0.02 0.01 | 0.02 0.02 | 0.96 0.95", "Ga4 | 2.75 0.01 -2.75 | -0.01 -0.03 0.01 | 0.02 0.00 | 0.96 0.94"]}, "curves_in_HSE06": {"columns": "x | Q in u½Å | the cell's energy in eV above its own minimum, of Nb_Ga(0) | of Nb_Ga(-1). Brackets mark a point that the curve leaves out, as one charge's electrons are changing their state there or before it, and a dash one that wasn't obtained.", "points": ["-6.87 | -6.64 | 2.588 | –", "-4.98 | -4.81 | 1.391 | –", "-3.22 | -3.11 | 0.593 | –", "-1.54 | -1.48 | 0.137 | (0.346)", "0.00 | 0.00 | 0.000 | 0.059", "0.25 | 0.24 | 0.004 | 0.033", "0.50 | 0.48 | 0.015 | 0.015", "0.75 | 0.72 | 0.033 | 0.004", "1.00 | 0.97 | 0.060 | 0.000", "2.54 | 2.45 | 0.389 | 0.143", "4.14 | 4.00 | 1.049 | 0.606", "5.75 | 5.55 | 2.047 | 1.405", "7.42 | 7.17 | 3.450 | 2.605"]}, "host_crystal": {"primitive_cell_Å": ["2.7260 -2.7260 0.0000", "-2.7260 0.0000 -2.7260", "2.7260 2.7260 0.0000"], "supercell_matrix": [[-3, -6, -3], [-3, 0, 3], [-3, 0, -3]], "nearest_image_Å": 16.4, "means_over_directions_in_r²SCAN": {"optical_permittivity": 9.38, "static_permittivity": 11.4, "mean_longitudinal_optical_phonon_meV": 49}, "masses_of_one_band_and_valley_in_HSE06": {"electron": {"density_of_states": 0.38, "harmonic_mean": 0.3}, "hole": {"density_of_states": 0.66, "harmonic_mean": 0.23}}}, "notes_on_the_results": {"notes_with_values_in_HSE06_unless_they_name_another_method": ["In the search for starts Nb_Ga(-1) had another spin within 0.1 eV, so its spin is undecided.", "In this host bonds that should be equal can come out slightly unequal. "]}, "run_times": ["HSE06 relaxation and search for lower electronic states in our DFT code, 3 runs (216 atoms): 26 to 121 s each on one H100.", "HSE06 in our DFT code: both charges' relaxations, the points of both curves, and the searches for lower electronic states (216 atoms): 450 s on one H100.", "HSE06 relaxation of the perfect supercell, and band edges in the primitive cell, in our DFT code (216 atoms): 12 s on one H100.", "HSE06 electron–phonon couplings with the band edges in our DFT code (216 atoms): 246 s on one H100.", "DD-r²SCAN in our DFT code: both charges' relaxations, the points of both curves, and the searches for lower electronic states (216 atoms): 740 s on one H100.", "DD-r²SCAN relaxation of the perfect supercell, and band edges in the primitive cell, in our DFT code (216 atoms): 23 s on one H200.", "HISS in our DFT code: both charges' relaxations, the points of both curves, and the searches for lower electronic states (216 atoms): 550 s on one H100.", "HISS relaxation of the perfect supercell, and band edges in the primitive cell, in our DFT code (216 atoms): 26 s on one H100.", "r²SCAN in our DFT code: both charges' relaxations, the points of both curves, and the searches for lower electronic states (216 atoms): 3,038 s on 32 vCPUs (AMD EPYC 9755).", "r²SCAN relaxation of the perfect supercell, and band edges in the primitive cell, in our DFT code (216 atoms): 112 s on 32 vCPUs (Intel Xeon)."]}